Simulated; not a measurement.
{"formula": "USbTe", "space_group": "P4/nmm", "property": "plasma frequency and Fermi velocity", "method": {"name": "r²SCAN+rVV10", "program": "The DFT code and BoltzTraP2 26.3.1", "known_error": "In our tests on 28 metals, its plasma frequencies missed the measured ones by 13% in the median and were mostly too high, most of all in the magnets Fe and FeSn, at 1.7 and 2.6 times the measured."}, "notes": ["BoltzTraP2 interpolated the bands from 5216 irreducible k-points. The sums over the Fermi surface are at 300 K, without spin–orbit coupling. The plasma frequency is Drude's, unscreened. All electrons are taken to have one mean free path λ, which isn't calculated. Correlations that make electrons heavier are left out.", "In reality an actinide's 5f bands are much changed by spin–orbit coupling and by correlation, which are left out, so these figures are only a rough guide wherever those bands reach the Fermi level.", "These are the figures of the magnetic order that is given, and can change much with that order.", "The remaining notes are on the crystal's structure and ground state.", "A partly filled 5f shell has several states in r²SCAN, and a calculation can end in one that is up to 0.1 eV per atom above the lowest, with another gap and another ranking of the magnetic orders. In our tests, r²SCAN's volumes for metals with moments on uranium ran from 4% too small to 7% too large.", "DFT can miss strong correlation in the 5f bands of uranium, so the real states at the Fermi level may be quite different.", "r²SCAN+rVV10 can give a metal moments that are too large, or that the real one lacks, and can choose the wrong order."], "caution": "The crystal's structure or ground state is in some doubt; see the notes after the results.", "values": {"plasma_frequency_eV": 3.68, "rms_fermi_velocity_1e5_m_per_s": 4.93, "resistivity_times_mean_free_path_1e-16_ohm_m2": 30.1, "lowest_plasma_frequency_eV": 0.55, "highest_plasma_frequency_eV": 4.49, "resistivity_times_mean_free_path_along_best_axis_1e-16_ohm_m2": 20.9, "resistivity_times_mean_free_path_along_worst_axis_1e-16_ohm_m2": 236, "spin_polarisation_of_current_percent": -74}, "structure": {"origin_choice": 2, "cell": {"a": 4.32, "c": 9.262}, "sites": [["U", "2c", 0.25, 0.25, 0.27], ["Sb", "2a", 0.75, 0.25, 0], ["Te", "2c", 0.25, 0.25, 0.6273]], "relaxed_in": "r²SCAN+rVV10", "starting_structure": "a measured one from the Crystallography Open Database"}, "ground_state": {"method": "r²SCAN+rVV10", "program": "dft", "energy_above_hull_meV_per_atom": 0, "magnetic_order": "ferromagnetic", "kind_of_order_is_decided_in_this_method": false}, "notes_on_the_results": {"notes": ["The plasma frequency is 4.49 eV in the ab plane and 0.55 along c, with a root mean square of 3.68.", "The resistivity times λ is 20.9 × 10⁻¹⁶ Ω m² in the ab plane and 236 along c, with a harmonic mean of 30.1.", "The mean plasma frequency is 1.32 eV for the majority spin and 3.44 eV for the minority spin, which add in squares. In these sums the two spins have 0.55 and 0.07 states per eV and atom, with root-mean-square velocities of 1.87 and 14.1 × 10⁵ m/s. With one relaxation time, the current's spin polarisation is 74%, in favour of the minority spin.", "The remaining notes are on the crystal's structure and ground state.", "Only estimates put some other structures of this formula higher, so one may still be lower. They rest partly on a stored DFT result in the DFT code's r²SCAN, shifted by a fit to the scale of the DFT code's r²SCAN+rVV10, and partly on a structure that a learned potential relaxed, and DFT didn't.", "The ground state's moments on uranium are the spins alone, without the orbital moments that spin–orbit coupling brings. The real moments on uranium, and their order, may be quite different, and in many such metals they vanish.", "The magnetic order is undecided, since the lowest states are too close to rank with confidence."]}, "run_times": {"this_property": ["r²SCAN+rVV10 single point with band energies, 17 runs (6 atoms, 512 k-points, spin-polarised): from 31 s (bands at 320 k-points) to 96 s (bands at 870 k-points) on 16 vCPUs (AMD EPYC), summing to 16 min.", "BoltzTraP2, band interpolation and Boltzmann transport, 5 runs (6 atoms, 12 bands): from 18 s (56 irreducible k-points) to 41 s (1,903 irreducible k-points) on 4 vCPUs (AMD EPYC), summing to 2.1 min.", "BoltzTraP2, band interpolation and Boltzmann transport (6 atoms, 12 bands, 5,216 irreducible k-points): 3.1 min on 32 vCPUs (AMD EPYC).", "Together these used 6.1 vCPU-hours."]}}